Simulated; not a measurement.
{"material": "amorphous Si₉₀N₁₀ at 2.432 g/cm³", "family": "covalent amorphous films", "design": {"base": "Si", "second": "N", "second_percent": 10, "third": null, "third_percent": 0, "fourth": null, "fourth_percent": 0, "packing": 101}, "nominal_atomic_percent": {"N": 10.0, "Si": 90.0}, "method": "One cell of this glass, which learned potentials quenched from the melt and DFT then relaxed. One cell's values scatter about the glass's. Springs hindered gas molecules from forming while it was hot, and where there is Si they also hinder any O from bonding to C or H. The density is an input. So fast a quench leaves far more dangling bonds than a real film has, and the composition may really crystallise or unmix. VASP then calculated the cells in r²SCAN+rVV10 at one k-point, without spin. A learned potential proposes how the ions follow a strain or a field, and directions in which it slides are pinned. That can leave one cell's modulus a fifth too high. The moduli are Voigt's averages, an upper bound. Neighbours are counted within 0.4 Å of the sum of their covalent radii but not across four-membered rings, and their means are over the atoms other than hydrogen. The mean bond length averages each kind of bond's median, and leaves out bonds to hydrogen. The formation energy is from the elements' crystals and molecules, with no correction. The electrons' responses are plain r²SCAN's. The spectrum is of independent electrons on a finer mesh, with the empty bands raised by HSE06's shift. The index is at 633 nm, from ε∞ in a finite field, with that spectrum's dispersion.", "check_against_measurements": {"summary": "Against measurements on deposited films, at their measured densities, this method's mean error, and its root-mean-square error in a change, were: Young's modulus 15% high and 31% (9 cases, and 4 with no value); index 31% high and 76% (10 cases, and 7 with no value); dielectric constant κ 4% low and 23% (13 cases, and 1 with no value). Over amorphous materials of all sorts, they were 1% high and 2% for 50 bond lengths, and 1% high and 13% for 53 coordination numbers. The index did no better than predicting no change. No formation energy or thermal conductivity was compared.", "properties": {"Young's modulus": {"bar": "missed, with an error in a change of 31%, against a bar of 22% and 143% for predicting no change", "least_change_taken_as_resolved": "37%"}, "dielectric constant κ": {"bar": "missed, with an error in a change of 23%, against a bar of 15% and 40% for predicting no change", "least_change_taken_as_resolved": "27%"}, "mean bond length": {"bar": "missed, with an error in a change of 2.7% among films, against a bar of 2% and 22% for predicting no change", "least_change_taken_as_resolved": "4%"}, "mean coordination number": {"bar": "missed, with an error in a change of 13% (15% among films), against a bar of 10% and 69% for predicting no change", "least_change_taken_as_resolved": "17%"}}, "failed": {"refractive index": "an error in a change of 76%, against a bar of 3.5% and 18% for predicting no change"}}, "atoms_in_the_cell": {"N": 10, "Si": 90}, "density_g_per_cm3": 2.432, "youngs_modulus_gpa": 128.161, "mean_coordination": 3.94, "mean_bond_length_angstrom": 2.261, "formation_energy_ev_per_atom": 0.092, "pressure_gpa": 0.753, "bulk_modulus_gpa": 88.921, "shear_modulus_gpa": 50.866, "failures": [], "structure_from_the_learned_potential": {"cubic_cell_side_angstrom": 12.213, "positions_angstrom": {"N": [[7.496, 6.765, 7.677], [0.371, 8.078, 6.992], [5.406, 5.81, 6.688], [9.766, 8.364, 8.828], [5.043, 0.905, 1.442], [2.705, 2.875, 2.083], [9.65, 7.845, 6.035], [7.837, 0.569, 2.135], [2.977, 7.203, 6.109], [9.066, 10.598, 3.392]], "Si": [[5.792, 7.317, 7.523], [6.52, 10.065, 1.131], [2.25, 12.192, 1.063], [10.614, 9.93, 2.862], [11.182, 4.969, 9.202], [5.064, 1.159, 7.876], [0.19, 2.011, 4.532], [8.551, 5.497, 0.153], [11.107, 1.108, 2.817], [1.304, 1.342, 7.54], [2.176, 10.025, 4.017], [1.108, 5.216, 8.23], [3.109, 3.871, 5.251], [11.592, 1.674, 11.195], [7.927, 9.498, 11.59], [8.476, 1.621, 0.901], [4.413, 6.98, 9.464], [12.028, 5.995, 4.833], [7.605, 4.399, 10.451], [5.836, 12.189, 9.922], [6.716, 4.596, 1.274], [3.415, 8.875, 5.78], [3.668, 1.415, 2.465], [11.171, 3.856, 5.547], [11.836, 11.105, 8.21], [9.731, 7.822, 2.315], [1.482, 6.764, 1.262], [5.311, 4.957, 10.195], [6.163, 4.545, 3.483], [6.166, 1.288, 5.748], [7.18, 9.858, 7.482], [6.241, 12.111, 2.204], [2.531, 9.971, 1.608], [9.9, 2.924, 2.114], [3.801, 10.743, 9.728], [9.786, 10.796, 11.305], [5.688, 9.466, 5.71], [12.21, 0.408, 0.908], [3.151, 0.192, 6.786], [9.307, 3.332, 4.296], [7.977, 5.054, 4.79], [2.191, 6.346, 9.904], [5.242, 1.257, 11.923], [3.329, 2.083, 10.937], [8.878, 7.168, 4.563], [4.501, 8.969, 0.84], [8.618, 11.654, 7.936], [9.31, 7.63, 12.077], [8.45, 1.396, 5.233], [2.95, 10.233, 7.625], [8.682, 8.028, 7.494], [7.845, 1.161, 9.31], [6.747, 8.105, 4.217], [9.967, 10.115, 9.113], [12.085, 10.201, 4.667], [7.969, 3.434, 8.345], [5.065, 6.593, 3.547], [6.532, 9.91, 9.779], [7.998, 9.359, 2.748], [3.855, 6.865, 1.553], [0.579, 0.492, 9.588], [4.085, 5.955, 5.552], [0.723, 8.15, 10.266], [10.688, 4.737, 1.021], [0.916, 9.24, 8.191], [11.365, 8.134, 5.733], [8.996, 0.105, 3.368], [4.626, 8.871, 10.732], [6.899, 2.826, 12.022], [2.992, 3.567, 0.501], [2.395, 12.172, 10.916], [11.773, 4.032, 11.282], [10.239, 3.345, 7.691], [4.918, 2.688, 4.28], [4.163, 3.112, 8.987], [12.024, 0.105, 6.076], [10.647, 7.323, 9.972], [2.347, 3.424, 7.457], [5.523, 11.609, 4.485], [1.669, 3.51, 3.357], [4.727, 5.102, 0.27], [0.24, 5.382, 2.638], [0.878, 8.857, 0.332], [10.021, 0.997, 6.891], [1.345, 6.712, 6.486], [9.402, 0.862, 11.102], [11.39, 10.439, 0.713], [3.228, 12.12, 4.39], [1.562, 5.126, 11.805], [7.061, 5.216, 6.9]]}}, "structure_relaxed_by_dft": {"cubic_cell_side_angstrom": 12.213, "positions_angstrom": {"N": [[7.589, 6.611, 7.778], [0.374, 8.105, 6.99], [5.455, 5.857, 6.721], [9.776, 8.342, 8.809], [5.076, 0.967, 1.425], [2.702, 2.906, 2.058], [9.623, 7.836, 6.026], [7.873, 0.571, 2.141], [3.007, 7.221, 6.163], [9.051, 10.593, 3.408]], "Si": [[5.909, 7.277, 7.691], [6.511, 10.102, 1.133], [2.277, 12.21, 1.082], [10.598, 9.943, 2.843], [11.176, 4.976, 9.202], [5.022, 1.16, 7.879], [0.225, 2.069, 4.505], [8.558, 5.477, 0.12], [11.143, 1.067, 2.838], [1.29, 1.331, 7.54], [2.167, 10.02, 4.037], [1.096, 5.216, 8.212], [3.093, 3.934, 5.233], [11.626, 1.692, 11.192], [7.895, 9.54, 11.592], [8.517, 1.591, 0.878], [4.435, 6.956, 9.52], [12.041, 6.006, 4.839], [7.638, 4.343, 10.415], [5.88, 0.043, 9.928], [6.745, 4.57, 1.286], [3.411, 8.896, 5.78], [3.657, 1.436, 2.449], [11.191, 3.867, 5.561], [11.832, 11.109, 8.26], [9.732, 7.836, 2.316], [1.48, 6.799, 1.279], [5.337, 4.931, 10.228], [6.177, 4.565, 3.489], [6.151, 1.337, 5.735], [6.955, 9.608, 7.494], [6.253, 12.154, 2.186], [2.527, 9.995, 1.623], [9.94, 2.89, 2.104], [3.798, 10.678, 9.734], [9.798, 10.783, 11.276], [5.632, 9.649, 5.579], [0.021, 0.428, 0.897], [3.127, 0.168, 6.782], [9.339, 3.335, 4.282], [8.001, 5.03, 4.796], [2.207, 6.332, 9.87], [5.257, 1.316, 11.899], [3.317, 2.109, 10.933], [8.808, 7.169, 4.563], [4.5, 8.986, 0.907], [8.55, 11.503, 7.793], [9.258, 7.634, 12.085], [8.442, 1.419, 5.243], [2.957, 10.229, 7.629], [8.672, 7.951, 7.506], [7.931, 1.044, 9.214], [6.706, 8.145, 4.235], [9.945, 10.1, 9.069], [12.077, 10.209, 4.656], [7.975, 3.34, 8.316], [5.056, 6.605, 3.562], [6.439, 9.937, 9.801], [7.965, 9.366, 2.749], [3.852, 6.865, 1.571], [0.613, 0.481, 9.603], [4.127, 5.99, 5.598], [0.724, 8.126, 10.265], [10.692, 4.715, 1.009], [0.916, 9.249, 8.21], [11.344, 8.145, 5.738], [9.005, 0.104, 3.398], [4.569, 8.837, 10.81], [6.946, 2.823, 12.026], [3.014, 3.603, 0.49], [2.441, 12.182, 10.936], [11.818, 4.049, 11.274], [10.265, 3.309, 7.689], [4.891, 2.731, 4.264], [4.125, 3.118, 8.972], [11.979, 0.058, 6.083], [10.638, 7.308, 9.975], [2.314, 3.426, 7.42], [5.453, 11.715, 4.434], [1.668, 3.558, 3.322], [4.761, 5.113, 0.295], [0.223, 5.413, 2.622], [0.883, 8.88, 0.323], [9.97, 0.91, 6.894], [1.36, 6.734, 6.496], [9.437, 0.849, 11.069], [11.395, 10.466, 0.706], [3.125, 12.166, 4.384], [1.585, 5.165, 11.815], [7.081, 5.154, 6.904]]}}, "run_times": ["melt and quenches on learned NEPs in LAMMPS, and an anneal on PET-MAD-S 1.6, 6 runs (100 atoms): 3,062 to 4,344 s each on 4 vCPUs (AMD EPYC, Intel Xeon).", "r²SCAN+rVV10 relaxation in VASP, 6 runs (100 atoms): 310 to 674 s each on 16 vCPUs (AMD EPYC, Intel Xeon).", "r²SCAN response to a field in VASP, 3 runs (100 atoms): 1,344 to 2,925 s each on 16 vCPUs (AMD EPYC, Intel Xeon).", "r²SCAN+rVV10 force constants in VASP, 3 runs (100 atoms): 483 to 882 s each on 16 vCPUs (AMD EPYC, Intel Xeon).", "r²SCAN+rVV10 elastic constants in VASP, 6 runs (100 atoms): 831 to 1,602 s each on 16 vCPUs (AMD EPYC).", "HSE06 levels in VASP, 4 runs (100 atoms): 83 to 125 s each on 16 vCPUs (AMD EPYC, Intel Xeon).", "r²SCAN optical spectrum in VASP, 4 runs (100 atoms): 365 to 845 s each on 16 vCPUs (AMD EPYC, Intel Xeon).", "r²SCAN response to a field in VASP, with no result: 114 s on 16 vCPUs (AMD EPYC)."]}